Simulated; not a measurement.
{"formula": "Cs2CoBr4", "space_group": "P2_1/m", "property": "refractive index and optical absorption", "method": {"name": "r²SCAN+U+rVV10 by independent particles, moved to HSE06's gap, without excitons, local fields, phonons or spin–orbit coupling", "program": "dft", "known_error": "We have no test on magnets, and in our tests on 54 other crystals with direct gaps over 1.2 eV, it missed the refractive index measured below the gap by 3% on average."}, "notes": ["In a magnet one shift for all transitions is crude, and those within an ion's own shell, which colour many such crystals, are missing.", "The onsets share the error of HSE06's gap. In our tests on 44 magnetic insulators of 3d metals, HSE06 missed the measured gap, mostly an edge of absorption, by 0.7 eV on average, and was usually too wide.", "The remaining notes are on the crystal's structure and ground state.", "In our tests on five chlorides and bromides, the gap in r²SCAN with a U was up to 1.5 eV too narrow.", "r²SCAN+U+rVV10 can choose the wrong magnetic order, or give one to a crystal that really has none."], "caution": "The crystal's structure or ground state is in some doubt; see the notes after the results.", "values": {"refractive_index_at_long_wavelengths": 1.72, "electronic_permittivity": 2.97, "refractive_index_at_589_nm": 1.76, "birefringence_at_long_wavelengths": 0.005, "birefringence_at_589_nm": 0.006, "abbe_number": 32, "onset_of_direct_absorption_at_1_per_μm_eV": 4.3, "onset_above_band_gap_eV": 0.06, "onset_of_direct_absorption_at_10_per_μm_eV": 4.44, "direct_absorption_at_589_nm_per_μm": 0, "efficiency_of_an_ideal_solar_cell_0.5_μm_thick_by_direct_absorption_percent": 0.0}, "structure": {"cell": {"a": 7.17, "b": 7.525, "c": 10.252, "beta": 110.59}, "sites": [["Cs", "2e", 0.159, 0.25, 0.3979], ["Cs", "2e", 0.3026, 0.25, 0.9706], ["Co", "2e", 0.6721, 0.25, 0.7712], ["Br", "2e", 0.8363, 0.25, 0.0252], ["Br", "2e", 0.9041, 0.25, 0.6493], ["Br", "4f", 0.4582, -0.0057, 0.7086]], "relaxed_in": "r²SCAN+U+rVV10 (U = 2.3 eV on Co)", "starting_structure": "a calculated one from the Alexandria database"}, "ground_state": {"method": "r²SCAN+U+rVV10", "program": "dft", "energy_above_hull_meV_per_atom": 6, "magnetic_order": "antiferromagnetic"}, "notes_on_the_results": {"notes": ["Every transition is moved up by 0.96 eV, which makes the least direct gap 4.26 eV, as in HSE06. The band gap in HSE06 is 4.24 eV, and without phonons nothing is absorbed between the two.", "The transition across r²SCAN+U+rVV10's least direct gap is forbidden or nearly so: its Kane energy 2|p|²/m is under 0.01 eV. The first transition at that point whose mean Kane energy is 1 eV or more lies 2.69 eV higher.", "Some polarisation reaches 1 per μm at 4.28 eV, and at 4.40 eV all of them do, a spread of 0.12 eV. The first polarisation lies at 35° from a and the last at 8° from c, 83° apart.", "Up to 11 eV, the mean ε₂, smoothed by 0.1 eV, has peaks of 0.73 at 4.5 eV, 0.90 at 5.1 eV, 0.95 at 6.3 eV and 3.8 at 9.0 eV.", "The remaining notes are on the crystal's structure and ground state.", "The crystal lies 6 meV per atom above another structure of this formula, one from the Materials Project in space group Pnma."]}, "run_times": {"this_property": ["HSE06 single point with band energies (28 atoms, 9 k-points, bands at 7 k-points, spin-polarised): 41 s on 32 vCPUs (AMD EPYC).", "r²SCAN+U+rVV10 single point with independent-particle optics (28 atoms, 40 k-points, 20-point k-mesh for the optics, 320 bands, k·p interpolation between the k-points, spin-polarised): 3.2 min on 16 vCPUs (Intel Xeon).", "r²SCAN+U+rVV10 single point with independent-particle optics (28 atoms, 40 k-points, 1 k-point for the optics, 89 empty bands, spin-polarised): 2.1 min on 16 vCPUs (Intel Xeon).", "Together these used 1.8 vCPU-hours."]}}